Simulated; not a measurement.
{"formula": "TmBr2F", "space_group": "Immm", "property": "band gap", "method": {"name": "HSE06, without phonons or spin–orbit coupling", "program": "our DFT code"}, "notes": ["HSE06's band edges were sought on its k-mesh, at points where the ground state's bands lie at or near their edges, and where its own levels pointed to a narrower gap. So a place that symmetry doesn't fix is usually taken from those bands, and is only rough.", "Real 4f levels can lie within the gap, and absorb light below it.", "Coordinates of k are in the reciprocal axes of the conventional cell.", "The remaining notes are on the crystal's structure and ground state.", "Tm is calculated as trivalent, with its 4f electrons held in the core, so their moment and levels are left out. Its PAW file is pslibrary's, regenerated with an added f projector that was set by agreement with VASP.", "Tm's empty 4f level may really lie below the conduction band, and narrow the gap."], "structure": {"cell": {"a": 4.006, "b": 4.219, "c": 12.836}, "sites": [["Tm", "2a", 0, 0, 0], ["Br", "4j", 0.5, 0, 0.1479], ["F", "2d", 0.5, 0, 0.5]], "relaxed_in": "r²SCAN+rVV10", "starting_structure": "a calculated one from the Alexandria database"}, "values": {"band_gap_eV": 4.86, "gap_type": "indirect", "valence_top_at": "near k = (0.39, 0, 1)", "conduction_bottom_at": "zone-boundary point k = (0, 0, 1)", "least_direct_gap_eV": 5.04, "least_direct_gap_at": "zone-boundary point k = (0, 0, 1)"}, "ground_state": {"method": "r²SCAN+rVV10", "program": "our DFT code", "energy_above_hull_meV_per_atom": 35, "band_gap_eV": 4.11, "magnetic_order_without_4f_moments": "none"}, "repeats": [{"of": "relaxation and ground state", "report": ["VASP relaxed TmBr₂F again in r²SCAN+rVV10, from our DFT code's structure but with its own starting spins, with VASP's own PAW files and energies of the elements. Our DFT code's values are in brackets.", "It has space group Immm, with a = 4.010 Å (4.006 Å), b = 4.219 Å (4.219 Å), c = 12.861 Å (12.836 Å), and no atom shifted by more than 0.003 Å within the cell.", "Formation energy: −2.917 eV per atom (−2.922).", "Volume: 27.20 Å³ per atom (27.12).", "Gap in HSE06: 4.85 eV (4.86).", "Gap in r²SCAN+rVV10: 4.12 eV (4.11).", "For the gap, VASP ran HSE06 on a coarse k-mesh. Its gap is corrected by the change in our DFT code's from that mesh to the ground state's, which is under 0.01 eV.", "VASP holds the 4f electrons of Tm in the core too. The f projector that our DFT code uses there was set by agreement with VASP, so this repeat isn't wholly independent."], "run_times": {"this_calculation": ["The learned potential PET-OMat, finite-difference Hessian to precondition DFT's relaxation, 2 runs (4 atoms): 8 s each on 4 vCPUs (Intel Xeon).", "Our DFT code, HSE06 single point with band energies (4 atoms, 32 k-points, bands at 2 k-points): 11 s on 16 vCPUs (Intel Xeon)."]}}], "notes_on_the_results": {"on_the_method": {"known_error": "In our tests on ten ionic halides to which it gave 4 to 6 eV, HSE06 was 1.1 to 2.6 eV narrower than the measured band gap."}}, "run_times": {"this_property": ["Our DFT code, HSE06 single point with band energies (4 atoms, 64 k-points, bands at 5 k-points): 26 s on 16 vCPUs (Intel Xeon)."]}}